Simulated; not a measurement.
{"formula": "Sc7NCl12", "space_group": "R-3", "property": "electronic permittivity and Born charges", "method": {"name": "HSE06 perturbation theory, with the ions held, on the structure from r²SCAN, in its magnetic order", "program": "dft", "known_error": "In our tests of HSE06 on 15 magnetic insulators, beside four in which it gave no value or didn't finish, the electronic permittivity was typically 6% from the measured one, and no crystal's mean error was much over 10%, except in two compounds of Eu, whose values were 20 and 51% too high."}, "notes": ["HSE06, or a U, can also open a gap in a crystal that is really a metal, and an insulator's response then doesn't apply to it.", "The indices and the reflectance, at normal incidence, hold well below the gap and above the vibrations, and the polarisability is by Clausius and Mossotti's relation. A single permittivity is a mean over directions, and the single index and the reflectance follow from the mean electronic permittivity. The principal indices are listed lowest first, and the birefringence is their spread.", "Tensors have x along a and y in the plane of a and b, and a Born tensor is that of the atom at its site's listed position, with a row for each direction of the field. An element's sites are numbered in the structure's order.", "The structure's stability wasn't tested in HSE06.", "The remaining notes are on the crystal's structure and ground state.", "Without a U, r²SCAN can turn an insulating oxide or halide with moments into a metal.", "r²SCAN can give a metal moments that are too large, or that the real one lacks, and can choose the wrong order."], "caution": "Some of these results are doubtful; see the notes after them.", "structure": {"cell": {"a": 12.966, "c": 8.782}, "sites": [["Sc", "3a", 0, 0, 0], ["Sc", "18f", 0.0432, 0.1581, 0.3574], ["N", "3b", 0, 0, 0.5], ["Cl", "18f", 0.0242, 0.5859, 0.1625], ["Cl", "18f", 0.0499, 0.1786, 0.8313]], "relaxed_in": "r²SCAN", "starting_structure": "a calculated one from the Materials Project"}, "values": {"electronic_permittivity": 8.82, "refractive_index": 2.97, "principal_refractive_indices": [2.444, 2.444, 3.812], "birefringence": 1.368, "reflectance_below_the_gap": 0.246, "electronic_polarisability_Å3_per_formula_unit": 73.6, "electronic_permittivity_tensor": [[5.97, 0, 0], [0, 5.97, 0], [0, 0, 14.5]], "born_charges_e": [{"site": "Sc1", "mean": -0.35, "tensor": [[1.24, 0.02, 0], [-0.02, 1.24, 0], [0, 0, -3.54]]}, {"site": "Sc2", "mean": 1.68, "tensor": [[0.83, -0.24, -0.11], [-0.37, 2.3, -0.67], [-0.4, 0.6, 1.92]]}, {"site": "N", "mean": 1.88, "tensor": [[1.59, -0.1, 0], [0.1, 1.59, 0], [0, 0, 2.47]]}, {"site": "Cl1", "mean": -1.23, "tensor": [[-2.01, -0.81, -0.44], [-0.71, -0.86, -0.43], [-0.44, -0.32, -0.82]]}, {"site": "Cl2", "mean": -0.71, "tensor": [[-0.52, 0.06, 0.03], [0.07, -0.68, -0.14], [-0.3, 1.27, -0.92]]}]}, "ground_state": {"method": "r²SCAN", "program": "dft", "energy_above_hull_meV_per_atom": 0, "magnetic_order": "ferrimagnetic"}, "notes_on_the_results": {"notes": ["Those differ slightly, which adds to the error of any difference between the runs, and can by itself fail a check.", "The field's first k-mesh was too coarse, so HSE06's response is from a finer one.", "The crystal has no gap in r²SCAN, and a separate run found one of 0.38 eV in HSE06.", "Where the gap without exact exchange is narrow or closed, as it is here, HSE06's electronic permittivity can be far off."]}, "run_times": {"this_property": ["HSE06 single point (20 atoms, 3×3×3 k-mesh, spin-polarised): 48 s on 16 vCPUs (AMD EPYC).", "HSE06 DFPT permittivity and Born charges with their ground state (20 atoms, 3×3×3 k-mesh, spin-polarised): 43 min on 32 vCPUs (AMD EPYC).", "PBEsol single point, 2 runs (20 atoms): 13 s (3×3×3 k-mesh, spin-polarised) and 18 s (5×5×5 k-mesh) on 4 vCPUs (AMD EPYC).", "PBEsol single point, 3 runs (20 atoms, 6×6×6 k-mesh): from 11 s to 21 s (spin-polarised) on 16 vCPUs (AMD EPYC), summing to 51 s.", "PBEsol single point with band energies, 3 runs (20 atoms, 5×5×5 k-mesh): from 10 s (bands at 38 k-points) to 15 s (bands at 92 k-points) on 16 vCPUs (AMD EPYC), summing to 36 s.", "HSE06 DFPT permittivity and Born charges with their ground state (20 atoms, 100 k-points, further k-points of its own for the field's response, spin-polarised): 33 min on 32 vCPUs (AMD EPYC).", "Together these used 41 vCPU-hours."]}}